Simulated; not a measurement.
{"formula": "Ba2PbF8", "space_group": "Cm", "property": "Bader charges", "method": {"name": "r²SCAN, with Bader's analysis of the density", "program": "our DFT code", "known_error": "In our tests on over 100 crystals, our DFT code's and VASP's mean charges of an element differed by 0.01 e in the median, and by about 0.3 e at most, in perchlorates, where our DFT code's match a calculation with all the electrons."}, "notes": ["Sites are numbered by element in the order of the structure's list, and are given only where an element's atoms differ by 0.05 e or more.", "A Bader charge is not an oxidation state: in a salt it's usually smaller, and in an alloy it also counts how the atoms share the space.", "Our own script averages the atoms' charges, and gives any maximum of the density on a bond between two like atoms of a non-metal or metalloid to those atoms.", "The values leave out spin–orbit coupling.", "The remaining notes are on the crystal's structure and ground state.", "The gap of a halide in r²SCAN is typically 25 to 35% too narrow, by our tests."], "caution": "The crystal's structure or ground state is in some doubt; see the notes after the results.", "structure": {"cell": {"a": 6.646, "b": 14.85, "c": 4.312, "beta": 126.15}, "sites": [["Ba", "4b", 0, 0.1702, 0], ["Pb", "2a", 0.4937, 0, 0.068], ["F", "2a", 0.1832, 0, 0.0963], ["F", "2a", 0.6331, 0, 0.6845], ["F", "4b", 0.0037, 0.2736, 0.495], ["F", "4b", 0.2741, 0.4034, 0.305], ["F", "4b", 0.2908, 0.1128, 0.7519]], "relaxed_in": "r²SCAN", "starting_structure": "a calculated one from the Alexandria database"}, "values": {"mean_charges_e": {"Ba": 1.74, "Pb": 2.51, "F": -0.75}, "charges_of_unlike_sites_e": {"F1": -0.73, "F2": -0.73, "F3": -0.85, "F4": -0.72, "F5": -0.71}, "mean_basin_volumes_Å3": {"Ba": 23.0, "Pb": 12.7, "F": 14.1}}, "ground_state": {"method": "r²SCAN", "program": "our DFT code", "energy_above_hull_meV_per_atom": 45, "magnetic_order": "none"}, "notes_on_the_results": {"notes": ["The remaining notes are on the crystal's structure and ground state.", "The crystal lies 45 meV per atom above another structure of this formula, one built by analogy with a form of Ba₂ZrF₈, in space group Pnma."]}, "run_times": {"this_property": ["Our DFT code, r²SCAN single point with Bader charges (11 atoms, 240 k-points): 52 s on 4 vCPUs (Intel Xeon)."]}}